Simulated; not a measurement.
{"formula": "La2FePtN", "space_group": "P4/mmm", "property": "Bader charges", "method": {"name": "r²SCAN, with Bader's analysis of the density", "program": "our DFT code", "known_error": "In our tests on over 100 crystals, our DFT code's and VASP's mean charges of an element differed by 0.01 e in the median, and by about 0.3 e at most, in perchlorates, where our DFT code's match a calculation with all the electrons."}, "notes": ["A Bader charge is not an oxidation state: in a salt it's usually smaller, and in an alloy it also counts how the atoms share the space.", "Our own script averages the atoms' charges, and gives any maximum of the density on a bond between two like atoms of a non-metal or metalloid to those atoms.", "Electrons between the atoms, as in an electride, count as an atom's unless the density has a maximum there.", "The values leave out spin–orbit coupling.", "The remaining notes are on the crystal's structure and ground state.", "r²SCAN can give a metal moments that are too large, or that the real one lacks, and can choose the wrong order.", "r²SCAN puts the magnetic metals Cr, Fe and Co too low in energy beside many of their compounds, so this crystal's energy above the hull may be too high."], "structure": {"cell": {"a": 5.24, "c": 3.68}, "sites": [["La", "2e", 0, 0.5, 0.5], ["Fe", "1a", 0, 0, 0], ["Pt", "1c", 0.5, 0.5, 0], ["N", "1b", 0, 0, 0.5]], "relaxed_in": "r²SCAN", "starting_structure": "a calculated one from the Alexandria database"}, "values": {"mean_charges_e": {"La": 1.55, "Fe": 0.27, "Pt": -1.7, "N": -1.66}, "mean_basin_volumes_Å3": {"La": 20.9, "Fe": 16.1, "Pt": 30.7, "N": 12.5}}, "ground_state": {"method": "r²SCAN", "program": "our DFT code", "energy_above_hull_meV_per_atom": 127, "magnetic_order": "antiferromagnetic"}, "run_times": {"this_property": ["Our DFT code, r²SCAN single point with Bader charges (10 atoms, 512 k-points, spin-polarised): 27 s on 16 vCPUs (Intel Xeon)."]}}